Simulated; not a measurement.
{"formula": "TeSe2", "space_group": "C2", "property": "spontaneous polarisation and its reversal", "method": {"name": "r²SCAN+rVV10, by the Berry phase along a path from a relaxed non-polar structure, at 0 K", "program": "The DFT code, with our own scripts for that structure, the path, the branch and the barrier", "known_error": "In our tests on 22 ferroelectric phases, the polarisation at 0 K was typically 28% from the one measured at finite temperature and usually too high, by half or more in all five with barriers under 5 meV per atom. At worst it was 6.6 times the measured one in SrBi₂Ta₂O₉ and 3.5 times in Sn₂P₂S₆, or 1.9 and 2.3 times other published values, which we took up only after seeing those misses. No measurement tests the barrier or the field."}, "notes": ["The polarisation by this route is the change from the reference, a non-polar structure halfway to the reversed crystal, on the one branch that the Berry phase follows over 5 points of a path from there to the crystal, which are interpolated and not relaxed. It is the charge that this route carries, and one that moves other atoms, or turns whole molecules, can give another size or the opposite sign.", "The reference was relaxed with its symmetry held, and is given with its own axes, origin and order of sites.", "The shifts of the crystal's sites run from the reference to the crystal, and are measured from the mean of the Se atoms.", "The reference is the top of the path. Another route could be easier.", "The ideal field comes from the path's steepest slope of the energy against the polarisation, with the whole crystal turning over at once. Real crystals switch at far lower fields, by moving the walls between domains, if they don't break down first.", "The search went on to far references, which take a large shear, or a shift of over 1.2 Å for some atom or 0.56 Å as a root mean square.", "The values leave out spin–orbit coupling.", "The remaining notes are on the crystal's structure and ground state.", "Without spin–orbit coupling, a narrow gap in r²SCAN+rVV10 of a compound of Sb, Te, Hg or Tl can be too wide as well as too narrow."], "structure": {"cell": {"a": 7.6, "b": 4.257, "c": 5.345, "beta": 91.11}, "sites": [["Te", "2a", 0, 0, 0], ["Se", "4c", 0.1157, 0.6172, 0.6599]], "relaxed_in": "r²SCAN+rVV10", "starting_structure": "a calculated one from the Materials Project"}, "values": {"spontaneous_polarisation_μC_per_cm2": null, "switching_barrier_upper_bound_meV_per_atom": 23.9, "polar_well_depth_upper_bound_meV_per_atom": 23.9, "ideal_switching_field_upper_bound_MV_per_cm": 3.3, "polarisation_by_this_route_μC_per_cm2": 64.7, "its_components_along_the_axes_μC_per_cm2": {"b": -64.7}, "quanta_between_branches_μC_per_cm2": {"b": 78.9}, "shifts_along_the_polarisation_Å": {"Te": 0.5, "Se": 0.0}, "reference_band_gap_eV": 0.37, "reference_energy_above_the_crystal_meV_per_atom": 23.9, "reference_structure": {"space_group": "C2/m", "cell": {"a": 7.946, "b": 3.948, "c": 5.36, "beta": 92.14}, "sites": [["Te", "2a", 0, 0, 0], ["Se", "4i", 0.39, 0, 0.3398]]}}, "ground_state": {"method": "r²SCAN+rVV10", "program": "dft", "energy_above_hull_meV_per_atom": 0, "magnetic_order": "none"}, "notes_on_the_results": {"notes": ["The polarisation is given as this route's and not as the crystal's, since its atoms are all chalcogens, whose order alone may make it polar. The crystal's own distortion may give far less.", "The path has a gap at every point that was calculated.", "A far one, in space group I4/mmm, lies 421 meV per atom above the crystal. It gives no polarisation, since it has no gap, or one under 0.15 eV, in r²SCAN+rVV10 (whose gaps are usually too narrow)."]}, "run_times": {"this_property": ["r²SCAN+rVV10 relaxation, 4 runs (3 atoms): from 9 s (120 k-points, 9 steps) to 20 s (480 k-points, 10 steps) on 4 vCPUs (AMD EPYC), summing to 54 s.", "r²SCAN+rVV10 relaxation, 2 runs (3 atoms, 6 steps): 8 s (480 k-points) and 17 s (3,087 k-points) on 16 vCPUs (AMD EPYC).", "r²SCAN+rVV10 single point with band energies, 4 runs (3 atoms, 288 k-points): from 6 s (bands at 26 k-points) to 11 s (bands at 397 k-points) on 4 vCPUs (AMD EPYC), summing to 31 s.", "r²SCAN+rVV10 single point with Berry-phase polarisation, 2 runs (3 atoms, 1,690 k-points): 41 to 54 s each on 4 vCPUs (AMD EPYC).", "r²SCAN+rVV10 single point with Berry-phase polarisation, 3 runs (3 atoms, 1,690 k-points): 17 to 24 s each on 16 vCPUs (AMD EPYC), summing to 62 s.", "Together these used 35 vCPU-minutes."]}}